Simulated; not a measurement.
{"formula": "CoIn", "space_group": "P6/mmm", "property": "magnetic ground state among collinear orders", "method": {"name": "r²SCAN", "program": "dft", "known_error": "On metals of V to Ni other than oxides and halides in our tests, it told rightly whether a magnet has a net moment or is an antiferromagnet in 82 of 96, made strong magnets' net moments 14% too large on average, and gave moments to 13 of 22 that have no magnetic order. Its competing phases and elements may have used any of our builds. Put on one zero, their energies agreed within 0.13 meV per atom in nine of ten, but about one magnetic run in fifty ended in another state."}, "notes": ["The moments are spins alone, and a site's is that within a sphere whose radius is about 0.4 of its atom's shortest bond.", "A label such as In1 counts that element's sites, in the structure's order.", "Moments that are too large can reverse the polarisation's sign, as they do in iron.", "r²SCAN puts the magnetic metals Cr, Fe and Co too low in energy beside many of their compounds, so one that has been made can seem unstable, most of all where that element is among its competing phases.", "In our tests r²SCAN made most magnetic metals' net moments too large, a few by over half. A weak moment can be several times too large, and even a large one may not be real."], "caution": "Some of these results are doubtful; see the notes after them.", "values": {"magnetic_order": "ferromagnetic", "kind_of_order_is_decided_in_this_method": true, "net_moment_μB_per_formula_unit": 1.6, "magnetisation_T": 0.52, "site_moments_μB": {"Co": 1.72, "In1": -0.06}, "spin_polarisation_at_fermi_level_percent": -54, "list_of_orders": [{"order": "parallel spins", "energy_meV_per_magnetic_atom": 0}, {"order": "spins opposed in none of the Co–Co pairs at 2.60 Å and all at 4.54 Å", "energy_meV_per_magnetic_atom": 1.8}, {"order": "spins opposed in 1/3 of the Co–Co pairs at 2.60 Å and none at 4.54 Å", "energy_meV_per_magnetic_atom": 113}, {"order": "spins opposed in 1/3 of the Co–Co pairs at 2.60 Å and all at 4.54 Å", "energy_meV_per_magnetic_atom": 116}]}, "structure": {"cell": {"a": 5.207, "c": 4.535}, "sites": [["Co", "3f", 0.5, 0, 0], ["In", "1a", 0, 0, 0], ["In", "2d", "1/3", "2/3", 0.5]], "relaxed_in": "r²SCAN", "starting_structure": "a calculated one from the Alexandria database"}, "ground_state": {"method": "r²SCAN", "program": "dft", "energy_above_hull_meV_per_atom": 25}, "notes_on_the_results": {"notes": ["By their coarse meshes of k-points, the list's energies can be several meV off.", "The polarisation is averaged over about 0.1 eV, and is negative since it favours the minority spin.", "This is the lowest state found from nine collinear starts. The list's distances and energies, per Co, are from rougher runs with fewer k-points, on the structure relaxed from parallel spins. With the two compared states relaxed and with the full k-points, the best other state lies 8.0 meV per Co higher. The list leaves out further states, from +121 up."]}}